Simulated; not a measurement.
{"material": "amorphous SiO₂/largely crystalline HfO₂ with an oxide layer of 75% Ho and 25% Nb", "family": "dipole layers between amorphous silica and largely crystalline hafnia", "design": {"dopant": "Nb", "codopant": "Ho", "share": 75}, "added_cations_1e14_per_cm2": {"Ho": 5.44, "Nb": 1.81}, "method": "Learned potentials made this structure. NEP89 quenched the two films, and PET-MAD relaxed them, and then, with every mass set to 25 u, melted the middle of the stack at 5000 K, held it at 3200 K for 4.5 ps, cooled it to 1400 K in 9 ps and then to 100 K, and relaxed it. r²SCAN in our DFT code at 500 eV (PAW, Γ point, dipole correction) then relaxed it for up to 12 steps, towards 0.12 eV/Å. Atoms tagged 0 stayed where the potentials put them, and those tagged 2 moved as one body. The undoped stacks' and crystalline oxides' values were calculated beforehand in our DFT code, with the same PAW files. A threshold shift is the vacuum step of a blank, which is the same stack with a layer of HfO₂, less this stack's. The learned potential is poor for open 4f shells, so it melted Y in place of Ho, and only the DFT relaxation tells the two apart. There Ho is trivalent, with its 4f electrons held in the core, so their levels are left out of the gap.", "check_against_measurements": "This method missed its check: for six elements, differences between mean shifts were 0.32 V off, where 0.25 was allowed and predicting no change gives 0.44. That supports a large change's direction, and not its size. The other quantities are unchecked. No measured shift was compared for Ho. No measured shift was compared for Nb.", "limits": "There is no silicon channel, gate metal or fixed charge, and the layer was put at the interface by hand. The potentials have no explicit long-range electrostatics. PET-MAD's energies favour large dipoles more than r²SCAN's do, so it probably exaggerates differences between layers. The slab's free faces can set its gap. The melt's height is fixed by an assumed volume for each oxide, which the added thickness mostly repeats.", "note": "This is one small glass. Its step scatters from glass to glass by 0.6 to 1.2 V, depending on the layer, so only the mean of many is a prediction. A state's shares are as our DFT code divides it among the atoms, and another division would give other shares.", "caution": "Some of these results are doubtful; see the notes after them.", "zero_of_the_shifts": "The blank only adds HfO₂ to HfO₂, which should shift nothing, yet its vacuum step lies 0.26 ± 0.05 V from that of the stack with no layer, for an unknown cause. So the zero of these shifts is unsure by about that much, and those from the blank were mostly more negative than the measured ones.", "threshold_shift_of_all_cells_V": {"mean": -0.393, "standard_error": 0.077, "cells": 127, "mean_from_the_stack_with_no_layer": -0.137}, "r2SCAN": {"vacuum_step_hafnia_less_silica_eV": -2.183, "slab_gap_eV": 2.517, "highest_filled_state_shares": {"O": 0.95, "Si": 0.02, "Hf": 0.0, "Ho": 0.03, "Nb": 0.0}, "lowest_empty_state_shares": {"O": 0.32, "Si": 0.01, "Hf": 0.04, "Ho": 0.01, "Nb": 0.63}, "threshold_shift_V": 1.449, "largest_force_left_eV_per_angstrom": 0.08, "dopants": {"Ho": {"effective_coordination_number": 4.91, "oxygen_bond_angstrom": 2.194, "share_of_its_oxygens_on_Si": 0.44, "share_of_its_oxygens_on_Hf": 0.48}, "Nb": {"effective_coordination_number": 4.46, "oxygen_bond_angstrom": 1.914, "share_of_its_oxygens_on_Si": 0.44, "share_of_its_oxygens_on_Hf": 0.44}}, "Si_O_Si_bridges": 41, "oxygens_on_one_Si": 14, "O_O_bonds": 0}, "structure_from_the_learned_potentials": {"cell_angstrom": [10.5, 10.5, 30.0], "elements": "O O Si O O O O O O O Si O O O Si Si O O Si Si O O Si Si O O Si O Si Si O Si Si Si Si Si O Si Si O Si O Si O O O O O Si O O O O O O Si O O O O O O O Si O O Si O O O O O O Hf Hf Hf O O O Hf O O O O O Hf O O O Hf Hf Hf O O O Hf O O O O O Hf O O O O O O O Hf O O O O Hf O Hf O O Hf Hf O O O Hf O O O O O Hf O Hf Hf Hf Hf O Hf O O O Hf O Hf O Ho Ho Nb O Ho O O O Ho O Ho O Nb O O O O Ho O O O", "tags": "1010001011010010111101101000001110001111111110101111000010000010000101112211222121112211111212222121121221212212111112122111222222211112111222211111111111111111111111", "positions_angstrom": [[8.496, 8.511, 10.393], [10.096, 2.97, 6.397], [0.126, 0.499, 11.415], [10.276, 7.886, 8.52], [8.275, 9.634, 7.877], [0.673, 5.413, 7.638], [7.41, 5.615, 13.757], [6.567, 9.819, 5.732], [1.353, 6.446, 10.057], [1.306, 0.393, 12.492], [7.968, 6.648, 6.746], [0.738, 6.297, 15.082], [10.433, 0.871, 7.941], [6.603, 4.826, 8.738], [5.077, 8.878, 13.067], [10.237, 1.318, 6.387], [3.729, 3.586, 16.5], [1.873, 5.858, 12.458], [4.144, 3.234, 10.416], [1.886, 5.217, 10.94], [8.426, 7.992, 5.89], [3.472, 2.323, 11.509], [8.326, 3.112, 15.455], [3.906, 7.888, 8.296], [3.282, 4.664, 10.345], [9.047, 0.356, 5.762], [1.273, 0.52, 8.772], [5.052, 3.951, 6.916], [8.095, 9.594, 6.264], [8.754, 8.41, 8.828], [7.97, 4.638, 11.344], [5.222, 7.688, 11.019], [0.226, 2.946, 9.845], [2.573, 0.771, 6.232], [4.541, 2.48, 7.367], [5.128, 10.182, 6.397], [0.135, 8.081, 11.931], [0.952, 5.362, 13.724], [9.164, 8.701, 11.905], [4.001, 10.047, 13.007], [6.632, 4.885, 10.404], [4.22, 7.553, 12.349], [2.296, 3.452, 15.744], [0.784, 4.066, 10.845], [1.953, 4.201, 14.33], [2.347, 10.496, 7.668], [6.85, 3.242, 16.162], [4.578, 6.407, 8.147], [8.374, 4.626, 12.967], [8.284, 3.216, 13.821], [6.051, 6.381, 10.703], [10.034, 1.887, 10.83], [7.896, 7.128, 8.315], [5.435, 1.147, 7.079], [3.135, 2.264, 6.571], [9.962, 4.317, 7.359], [5.622, 3.728, 10.881], [4.354, 2.448, 8.974], [2.32, 7.533, 8.057], [6.473, 6.124, 6.389], [8.878, 5.3, 6.636], [1.109, 0.936, 5.552], [4.223, 8.279, 9.85], [0.96, 6.769, 8.532], [9.624, 3.639, 8.806], [4.681, 8.892, 7.282], [5.628, 5.337, 7.539], [1.52, 2.125, 9.216], [3.78, 10.468, 5.473], [6.061, 8.897, 11.73], [9.987, 5.006, 13.16], [0.932, 10.193, 10.107], [5.682, 5.667, 22.516], [6.937, 2.165, 24.098], [8.423, 0.443, 19.33], [5.852, 2.238, 20.427], [8.405, 5.669, 22.703], [5.683, 2.165, 22.516], [5.645, 0.416, 24.473], [3.204, 7.574, 18.965], [5.643, 7.422, 24.472], [1.44, 6.6, 17.747], [2.176, 8.541, 14.314], [1.937, 1.759, 18.985], [0.39, 3.917, 24.464], [9.521, 7.417, 22.991], [1.256, 3.922, 16.938], [7.004, 3.977, 20.692], [4.811, 1.963, 14.582], [3.482, 0.441, 18.893], [7.984, 7.624, 18.414], [6.939, 9.164, 24.098], [4.502, 0.484, 20.783], [3.157, 2.168, 22.712], [5.686, 9.162, 22.514], [9.52, 3.917, 22.99], [0.391, 0.416, 24.465], [6.98, 7.486, 20.279], [8.407, 9.166, 22.704], [4.516, 3.907, 20.803], [7.257, 5.566, 18.743], [4.269, 7.42, 23.002], [1.732, 7.206, 20.357], [8.087, 7.415, 24.521], [2.832, 3.917, 24.524], [4.5, 7.484, 20.86], [5.644, 3.919, 24.473], [10.034, 0.416, 20.802], [8.084, 3.917, 24.516], [1.682, 9.166, 24.098], [9.666, 3.869, 20.846], [0.39, 7.417, 24.465], [7.296, 2.147, 18.919], [1.66, 4.078, 20.224], [5.787, 5.731, 20.321], [9.778, 2.122, 18.822], [1.565, 8.161, 16.045], [0.433, 5.661, 22.508], [1.962, 1.924, 15.353], [1.683, 5.665, 24.096], [6.939, 5.667, 24.097], [9.737, 7.32, 20.875], [6.41, 0.544, 16.349], [5.725, 8.524, 14.484], [9.52, 0.418, 22.992], [3.155, 9.17, 22.712], [2.831, 0.418, 24.527], [3.156, 5.669, 22.71], [0.43, 2.165, 22.51], [8.086, 0.416, 24.519], [4.271, 0.418, 23.003], [0.671, 9.754, 16.603], [8.3, 3.896, 19.193], [0.417, 8.953, 20.367], [5.907, 9.192, 20.429], [4.272, 3.919, 23.001], [9.879, 5.244, 18.735], [0.564, 2.333, 20.354], [4.292, 5.846, 18.883], [0.432, 9.162, 22.51], [8.403, 2.166, 22.704], [1.684, 2.166, 24.096], [2.829, 7.417, 24.525], [0.461, 5.688, 20.435], [4.699, 2.207, 18.739], [7.676, 7.322, 14.871], [5.244, 9.216, 16.578], [5.345, 2.005, 16.273], [9.164, 4.436, 16.107], [0.474, 1.315, 16.828], [3.325, 8.108, 16.976], [9.29, 10.327, 11.941], [3.885, 0.53, 16.982], [3.276, 3.887, 18.717], [9.526, 9.143, 18.947], [3.051, 1.438, 13.342], [8.356, 8.256, 13.188], [10.47, 5.602, 16.898], [4.601, 9.129, 18.877], [2.07, 9.495, 19.375], [7.1, 9.537, 18.703], [7.129, 0.433, 20.832], [2.106, 8.648, 12.253], [9.15, 1.839, 15.949], [6.762, 7.68, 16.919], [9.331, 7.123, 16.804]]}, "structure_after_r2SCAN": {"cell_angstrom": [10.5, 10.5, 30.0], "elements": "O O Si O O O O O O O Si O O O Si Si O O Si Si O O Si Si O O Si O Si Si O Si Si Si Si Si O Si Si O Si O Si O O O O O Si O O O O O O Si O O O O O O O Si O O Si O O O O O O Hf Hf Hf O O O Hf O O O O O Hf O O O Hf Hf Hf O O O Hf O O O O O Hf O O O O O O O Hf O O O O Hf O Hf O O Hf Hf O O O Hf O O O O O Hf O Hf Hf Hf Hf O Hf O O O Hf O Hf O Ho Ho Nb O Ho O O O Ho O Ho O Nb O O O O Ho O O O", "tags": "1010001011010010111101101000001110001111111110101111000010000010000101112211222121112211111212222121121221212212111112122111222222211112111222211111111111111111111111", "positions_angstrom": [[8.403, 8.49, 10.376], [10.096, 2.97, 6.397], [0.015, 0.444, 11.371], [10.276, 7.886, 8.52], [8.275, 9.634, 7.877], [0.673, 5.413, 7.638], [7.313, 5.545, 13.684], [6.567, 9.819, 5.732], [1.356, 6.475, 10.074], [1.162, 0.272, 12.472], [7.968, 6.648, 6.746], [0.42, 6.115, 14.983], [10.433, 0.871, 7.941], [6.603, 4.826, 8.738], [4.861, 8.867, 12.99], [10.237, 1.318, 6.387], [3.371, 3.305, 16.429], [1.723, 5.805, 12.459], [4.088, 3.214, 10.411], [1.831, 5.198, 10.928], [8.426, 7.992, 5.89], [3.403, 2.305, 11.505], [7.964, 2.844, 15.278], [3.906, 7.888, 8.296], [3.222, 4.644, 10.339], [9.047, 0.356, 5.762], [1.273, 0.52, 8.772], [5.052, 3.951, 6.916], [8.095, 9.594, 6.264], [8.754, 8.41, 8.828], [7.906, 4.589, 11.272], [5.15, 7.667, 10.996], [0.197, 2.92, 9.836], [2.573, 0.771, 6.232], [4.541, 2.48, 7.367], [5.128, 10.182, 6.397], [-0.039, 8.015, 11.949], [0.759, 5.202, 13.639], [9.011, 8.683, 11.906], [3.746, 9.985, 12.859], [6.563, 4.875, 10.381], [4.086, 7.5, 12.273], [1.951, 3.253, 15.656], [0.732, 4.057, 10.823], [1.772, 4.068, 14.257], [2.347, 10.496, 7.668], [6.542, 2.968, 16.098], [4.578, 6.407, 8.147], [8.207, 4.496, 12.892], [7.92, 3.07, 13.664], [6.009, 6.379, 10.7], [9.99, 1.866, 10.817], [7.896, 7.128, 8.315], [5.435, 1.147, 7.079], [3.135, 2.264, 6.571], [9.962, 4.317, 7.359], [5.543, 3.745, 10.893], [4.354, 2.448, 8.974], [2.32, 7.533, 8.057], [6.473, 6.124, 6.389], [8.878, 5.3, 6.636], [1.109, 0.936, 5.552], [4.19, 8.298, 9.832], [0.96, 6.769, 8.532], [9.624, 3.639, 8.806], [4.681, 8.892, 7.282], [5.628, 5.337, 7.539], [1.514, 2.108, 9.244], [3.78, 10.468, 5.473], [5.932, 8.895, 11.737], [9.837, 4.724, 13.087], [0.867, 10.161, 10.079], [5.042, 5.374, 22.3], [6.297, 1.872, 23.881], [7.825, 0.136, 19.064], [5.282, 1.936, 20.238], [7.765, 5.376, 22.486], [5.043, 1.872, 22.299], [5.005, 0.123, 24.256], [2.63, 7.28, 18.831], [5.003, 7.129, 24.255], [0.9, 6.39, 17.707], [2.017, 8.362, 14.205], [1.373, 1.483, 18.79], [-0.25, 3.624, 24.247], [8.881, 7.124, 22.774], [0.913, 3.764, 16.831], [6.401, 3.687, 20.464], [4.553, 1.634, 14.614], [2.91, 0.141, 18.694], [7.46, 7.28, 18.264], [6.299, 8.871, 23.881], [3.895, 0.204, 20.592], [2.517, 1.875, 22.495], [5.046, 8.869, 22.298], [8.88, 3.624, 22.773], [-0.249, 0.124, 24.248], [6.381, 7.159, 20.116], [7.767, 8.873, 22.487], [3.899, 3.586, 20.611], [6.668, 5.272, 18.545], [3.629, 7.127, 22.785], [1.14, 6.948, 20.251], [7.447, 7.122, 24.304], [2.192, 3.624, 24.307], [3.894, 7.192, 20.668], [5.004, 3.626, 24.256], [9.408, 0.136, 20.564], [7.444, 3.624, 24.3], [1.042, 8.873, 23.881], [9.047, 3.578, 20.619], [-0.25, 7.124, 24.248], [6.72, 1.858, 18.732], [1.045, 3.794, 20.022], [5.201, 5.428, 20.118], [9.216, 1.853, 18.559], [1.204, 7.959, 15.834], [-0.207, 5.368, 22.291], [1.558, 1.758, 15.208], [1.043, 5.372, 23.88], [6.299, 5.374, 23.881], [9.112, 7.032, 20.636], [6.028, 0.267, 16.505], [5.457, 8.515, 14.425], [8.88, 0.125, 22.775], [2.515, 8.877, 22.495], [2.191, 0.125, 24.31], [2.516, 5.376, 22.494], [-0.21, 1.872, 22.293], [7.446, 0.123, 24.302], [3.631, 0.125, 22.786], [0.302, 9.552, 16.408], [7.716, 3.608, 18.95], [-0.175, 8.669, 20.148], [5.335, 8.885, 20.24], [3.632, 3.626, 22.784], [9.287, 5.001, 18.53], [-0.052, 2.053, 20.121], [3.703, 5.531, 18.726], [-0.208, 8.869, 22.293], [7.763, 1.873, 22.487], [1.044, 1.874, 23.879], [2.189, 7.124, 24.308], [-0.113, 5.422, 20.222], [4.155, 1.909, 18.55], [7.346, 7.278, 14.758], [4.787, 8.938, 16.496], [4.998, 1.748, 16.321], [8.849, 4.115, 15.95], [0.035, 1.088, 16.615], [2.886, 7.765, 16.848], [9.161, 10.307, 11.889], [3.411, 0.216, 16.816], [2.71, 3.582, 18.585], [8.979, 8.852, 18.698], [2.845, 1.366, 13.263], [8.181, 8.272, 13.187], [10.015, 5.388, 16.745], [4.034, 8.851, 18.72], [1.499, 9.208, 19.201], [6.542, 9.163, 18.554], [6.545, 0.138, 20.6], [1.944, 8.555, 12.146], [8.741, 1.509, 15.662], [6.272, 7.361, 16.766], [8.842, 6.866, 16.592]]}, "notes_on_the_results": {"known_limit": "Where our DFT code holds a lanthanide's 4f shell in the core, it uses pslibrary's PAW files with an added f projector. That projector was set by agreement with VASP, so a repeat in VASP isn't wholly independent. "}, "run_times": ["melt and quench of 2 cells with the learned potential PET-MAD, 64 runs (166 atoms): 2,017 to 4,886 s each on 4 vCPUs (AMD EPYC, Intel Xeon).", "r²SCAN relaxation in our DFT code, 128 runs (166 atoms): 128 to 1,450 s each on 16 vCPUs (AMD EPYC, Intel Xeon).", "HSE06 single point in our DFT code, 4 runs (166 atoms): 413 to 630 s each on 16 vCPUs (AMD EPYC)."]}